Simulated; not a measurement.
{"formula": "SrMo6Te6", "space_group": "P-6", "property": "plasma frequency and Fermi velocity", "method": {"name": "r²SCAN+rVV10", "program": "The DFT code and BoltzTraP2 26.3.1", "known_error": "In our tests on 28 metals, its plasma frequencies missed the measured ones by 13% in the median and were mostly too high, most of all in the magnets Fe and FeSn, at 1.7 and 2.6 times the measured."}, "notes": ["BoltzTraP2 interpolated the bands from 10988 irreducible k-points. The sums over the Fermi surface are at 300 K, without spin–orbit coupling. The plasma frequency is Drude's, unscreened. All electrons are taken to have one mean free path λ, which isn't calculated. Correlations that make electrons heavier are left out."], "caution": "Some of these results are doubtful; see the notes after them.", "structure": {"cell": {"a": 9.264, "c": 4.586}, "sites": [["Sr", "1a", 0, 0, 0], ["Mo", "3j", 0.1929, 0.4871, 0], ["Mo", "3k", 0.1528, 0.629, 0.5], ["Te", "3j", 0.417, 0.3648, 0], ["Te", "3k", 0.0261, 0.283, 0.5]], "relaxed_in": "r²SCAN+rVV10", "starting_structure": "a calculated one, made by putting other elements into a structure from the Materials Project or the Crystallography Open Database and relaxing it with the learned potential PET-OMat"}, "values": {"plasma_frequency_eV": 1.6, "rms_fermi_velocity_1e5_m_per_s": 4.04, "resistivity_times_mean_free_path_1e-16_ohm_m2": 112, "lowest_plasma_frequency_eV": 0.27, "highest_plasma_frequency_eV": 2.74, "resistivity_times_mean_free_path_along_best_axis_1e-16_ohm_m2": 41.8, "resistivity_times_mean_free_path_along_worst_axis_1e-16_ohm_m2": 703}, "ground_state": {"method": "r²SCAN+rVV10", "program": "dft", "energy_above_hull_meV_per_atom": 0, "magnetic_order": "none"}, "notes_on_the_results": {"notes": ["The plasma frequency is 0.27 eV in the ab plane and 2.74 along c, with a root mean square of 1.60. On their own k-mesh, these sums have 0.16 states per eV and atom at the Fermi level.", "The resistivity times λ is 703 × 10⁻¹⁶ Ω m² in the ab plane and 41.8 along c, with a harmonic mean of 112.", "These figures aren't quite converged: between the two densest k-meshes that were used, the lowest, the middle and the highest plasma frequency differ by 0.00, 0.00 and 0.14 eV, and their root mean square by 5%.", "Its free electrons move almost only along one direction. Such a metal often opens a gap by a Peierls distortion, which needs a larger cell or less symmetry than the relaxation allows.", "The remaining notes are on the crystal's structure and ground state.", "The ground state's bands, in r²SCAN+rVV10, touch or overlap only slightly, and that functional can close a real gap."]}, "run_times": {"this_property": ["r²SCAN+rVV10 single point with band energies, 23 runs (13 atoms, 112 k-points): from 11 s (bands at 30 k-points) to 2.9 min (bands at 1,373 k-points) on 16 vCPUs (AMD EPYC), summing to 34 min.", "BoltzTraP2, band interpolation and Boltzmann transport, 5 runs (13 atoms, 3 bands): from 2 s (30 irreducible k-points) to 13 s (1,428 irreducible k-points) on 4 vCPUs (AMD EPYC), summing to 25 s.", "BoltzTraP2, band interpolation and Boltzmann transport, 2 runs (13 atoms, 3 bands): 51 s (3,828 irreducible k-points) and 11 min (10,988 irreducible k-points) on 32 vCPUs (AMD EPYC).", "Together these used 16 vCPU-hours."]}}